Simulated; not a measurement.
{"material": "amorphous Si₀.₆Al₀.₄O₁.₈ on monolayer MoS₂", "family": "amorphous insulators on monolayer channels", "design": {"channel": "MoS2", "host": "Si", "guest": "Al", "share": 0.4, "nitrogen": 0}, "what": "band alignment of amorphous Si₀.₆Al₀.₄O₁.₈ and monolayer MoS₂, as the mean of 16 stacks", "method": "A stack is periodic, with one perfect trigonal prismatic sheet of 12 formula units between the two faces of a film of the insulator. The film was melted and quenched alone by the learned potential PET-MAD, with every mass set to 25 u, and four hydrogens on each face, which extra anions balance (two H₂O in an oxide). Restraints kept it within 21 Å, the anions apart, and each hydrogen on an anion near its face. That potential, with D3's dispersion, laid the sheet on the film and set the stack's height. Then r²SCAN+rVV10 relaxed its atoms for up to about eight steps at Γ, and r²SCAN at one other k-point lined up the sheet and the film's middle by the potentials at their atoms. The insulator's edges are medians over 6 cells of the glass alone, which PET-MAD quenched and r²SCAN relaxed. They are from PBE0 with 1/ε∞ of exact exchange, in one snapshot of PET-MAD's zero-point and 300 K vibrations. The sheet is cut from the 2H crystal, as r²SCAN+rVV10 relaxes that. Its edges are the free sheet's in HSE06, each moved as spin–orbit coupling moves r²SCAN's. The code is our DFT code, but for the crystal, the spin–orbit shifts and the glass's ε∞, which are VASP's. The optical permittivity is from r²SCAN in VASP.", "check_against_measurements": {"summary": "This method failed its check, against 20 barriers for holes by photoemission on MoS₂ and WS₂ of one or more layers. A change of insulator was 1.31 eV off (root mean square), where 0.5 was allowed and predicting no change gives 1.28. The values were 1.0 eV off, and the worst, one each of TiO₂ and ZnO, 2.5 eV. Three changes of channel on silica were 0.95 eV off, against 0.57. Six conduction edges by internal photoemission were from 0.4 eV too low to 1.4 eV too high. These figures are from before hydrogen was tethered to the anions in the melt. The channel's gap, which the barrier for electrons subtracts, is unchecked, as are the density, the permittivity and the bonds.", "properties": {}}, "caveats": ["The barriers rest on the dipoles of the film's faces, which the potential and the assumed amount of hydrogen set, and the standard errors leave that out. The potential feels no long-range field, and nothing keeps a film unpolarised. So a stack's barriers are for the film's middle, between faces whose own can differ by 2 eV. An insulator that is grown on a sheet may meet it quite differently, and its screening of the sheet's gap isn't included.", "A stack has a gap if r²SCAN gives it over 0.3 eV at its one k-point. The others are averaged in, and the mean is unsound if they are the majority.", "By our own rule, a cell is partly crystallised if its cations' strongest Bragg peak is over half a perfect crystal's. Glassy ones have 0.15 to 0.4 of it, and some lie between.", "The hybrid's gaps of these glasses can miss those of real films by about 2 eV either way. Silica's is 9.9 eV against a measured 8.9 (Afanas'ev and Stesmans, 2000).", "The quick quench leaves defects in some films, such as molecules of water, or silicon with under four anions."], "against_photoemission": "This very pair wasn't compared. In the check's SiO₂ on monolayer MoS₂, the insulator's conduction edge over the channel's valence edge is 1.41 eV above one group's measured value. In the check's SiO₂ on multilayer MoS₂, the insulator's conduction edge over the channel's valence edge is 0.97 eV above one group's measured value. This design may miss by another amount.", "percent_of_stacks_with_a_gap": 100.0, "channel_gap_ev": 2.088, "values": {"electron_barrier_ev": 2.499, "hole_barrier_ev": 4.121, "insulator_gap_ev": 8.709, "density_g_cm3": 2.327, "optical_permittivity": 2.228}, "standard_errors_of_sampling": {"electron_barrier_ev": 0.185, "hole_barrier_ev": 0.192, "insulator_gap_ev": 0.133, "density_g_cm3": 0.031, "optical_permittivity": 0.021}, "standard_deviation_between_stacks_ev": 0.703, "with_the_glass_edges_from": {"r2scan": {"electron_barrier_ev": 1.367, "hole_barrier_ev": 1.596}, "hse06": {"electron_barrier_ev": 1.604, "hole_barrier_ev": 2.473}, "dielectric_dependent_pbe0_at_rest": {"electron_barrier_ev": 2.608, "hole_barrier_ev": 4.305}}, "partly_crystallised_but_counted_with_the_rest": {"stacks": "0 of 16", "cells_of_the_glass": "0 of 6"}, "estimate_for_four_sheets": {"how": "No such stack was calculated. Four free sheets' edges are placed by the potentials at their outermost sheet's atoms, in the monolayer's line-up. They are from a 6×6 k-mesh, which can widen the gap by about 0.1 eV.", "electron_barrier_ev": 2.507, "hole_barrier_ev": 4.661, "channel_gap_ev": 1.541}, "definitions": "The barrier for holes is the channel's valence edge less the insulator's, and that for electrons is the insulator's conduction edge less the channel's. By our own rule, the glass's valence edge passes over one filled level for every 20 anions, which in oxides usually puts it 0.2 to 0.7 eV under the highest, and with nitrogen can put it further. Its conduction edge passes over up to as many empty levels that are spread over fewer than ten atoms.", "run_times": ["r²SCAN and HSE06 on the channel in our DFT code, 2 runs (3 to 12 atoms): 8 to 30 s each on 16 vCPUs (AMD EPYC, Intel Xeon).", "melt, quench and vibrations of the glass with PET-MAD, 6 runs (112 atoms): 2,626 to 3,510 s each on 4 vCPUs (AMD EPYC).", "r²SCAN relaxation of the glass in our DFT code, 6 runs (112 atoms): 91 to 248 s each on 16 vCPUs (AMD EPYC, Intel Xeon).", "levels of the glass in our DFT code, once with HSE06 and twice with dielectric-dependent PBE0, 6 runs (112 atoms): 170 to 353 s each on 16 vCPUs (AMD EPYC, Intel Xeon).", "melt and quench of the film with PET-MAD, 16 runs (138 atoms): 815 to 1,371 s each on 4 vCPUs (Intel Xeon).", "relaxation of the sheet on the film with PET-MAD and D3, 16 runs (174 atoms): 247 to 867 s each on 4 vCPUs (AMD EPYC, Intel Xeon).", "r²SCAN+rVV10 relaxation of the stack in our DFT code, 16 runs (174 atoms): 50 to 108 s each on 16 vCPUs (AMD EPYC, Intel Xeon)."]}